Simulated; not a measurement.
{"formula": "YScAu", "space_group": "Pnma", "property": "optical response and colour of a metal", "method": {"name": "r²SCAN", "program": "dft", "known_error": "In our tests on 21 metals, its reflectance near 633 nm missed the measured one by 4 percentage points in the median, but by 19 to 28 in copper, TiN and AuAl₂, and in an earlier test by 38 in VN."}, "notes": ["The spectrum is that of independent particles, without local fields or spin–orbit coupling. The free electrons' damping isn't calculated, but taken as 0.1 eV. The transitions between bands are smeared by 0.1 eV, and their lifetimes, which would smooth peaks and dips, are left out.", "A reflectance is a flat surface's at normal incidence, and the colour is that of its mirror reflection in daylight. They and ε are means over polarisations. The film is free-standing and has that mean ε, and the sunlight is AM1.5G. The sphere is far smaller than the wavelength, and a value for a range is a mean over photon energy.", "r²SCAN puts the filled d bands of Au too high, so any transitions from them begin too low, in a true metal by some tenths of an eV.", "The lowest plasmon is taken as the first energy at which ε₁ rises through zero with an ε₂ under 2, or under 5 if that zero is sharp. The strongest peak of energy loss can lie far higher. Over 8 eV ε₁ often grazes zero, so the plasmon can be many eV wide, and another zero could have counted. Its energy hasn't been tested against measurement."], "caution": "The crystal's structure or ground state is in some doubt; see the notes after the results.", "structure": {"cell": {"a": 7.055, "b": 4.773, "c": 8.472}, "sites": [["Y", "4c", 0.0209, 0.25, 0.1785], ["Sc", "4c", 0.142, 0.25, 0.5767], ["Au", "4c", 0.258, 0.25, 0.8967]], "relaxed_in": "r²SCAN", "starting_structure": "a guess, made by putting other elements into another crystal's structure, and relaxing or resizing it with learned potentials"}, "values": {"unscreened_plasma_energy_of_free_electrons_eV": 2.13, "least_unscreened_plasma_energy_over_polarisations_eV": 1.76, "polarisation_of_plasmon_and_onset": "along b", "lowest_plasmon_eV": 12.35, "interband_onset_eV": null, "reflectance_percent": {"450 nm": 46, "550 nm": 45, "633 nm": 52, "650 nm": 52}, "permittivity_at_633_nm": {"ε1": -1.8, "ε2": 15}, "interband_ε2": {"0.5 eV": 37, "0.75 eV": 27, "1 eV": 27, "1.25 eV": 25, "1.5 eV": 25, "2 eV": 15, "3 eV": 9.3, "5 eV": 5.5}, "plasmonic_quality_−ε1/ε2_at_633_nm": 0.11, "colour_CIELAB": {"L*": 74, "a*": 5, "b*": 1, "C*": 5}, "sunlight_absorbed_by_an_opaque_piece_percent": 49, "daylight_through_a_10_nm_film_percent": 34, "width_of_hyperbolic_range_eV": 0.0, "absorption_of_a_small_sphere_in_water_um2_per_um3": {"400 to 700 nm": 20, "700 to 1350 nm": 5.6}, "mean_interband_ε2_from_800_to_2500_nm": 27}, "ground_state": {"method": "r²SCAN", "program": "dft", "energy_above_hull_meV_per_atom": 0, "magnetic_order": "none"}, "notes_on_the_results": {"notes": ["The free electrons' plasma energy is 2.13 eV (2.1 along a, 2.5 along b and 1.8 along c). The plasmon is given for light polarised along b, where the crystal conducts best. That polarisation's ε₁ first rises through zero at 0.81 eV, but with an ε₂ of 19 that is too damped to count as a plasmon. The lowest zero that is sharp, or has little loss, is the plasmon at 12.35 eV.", "Up to 8 eV, the mean ε₂ of the transitions between bands has a local peak of 8.9 at 6.6 eV. For light polarised along b, the ε₂ of the transitions between bands is already over 1 at 0.3 eV, the lowest energy that is looked at, so no onset is given. A clear window, in which it stays under 1 just above the plasmon, is looked for only where the plasmon lies under 5 eV.", "At 633 nm, by axis, ε is −4.4 + 17i along a, 1.8 + 13i along b and −2.7 + 16i along c. Depending on the polarisation, it reflects 57% along a, 45% along b and 54% along c, a contrast of 12 points.", "The absorption of a small sphere of it in water has no strong, clear peak between 0.5 and 5 eV, but rises to 60 μm² per μm³ by 5 eV. The sphere's plasmon needs ε₁ near −3.5 and a small ε₂.", "From 1.44 eV to 2.90 eV, ε₁ is negative for one polarisation and positive for another, and that is the widest of several such stretches. But to count as hyperbolic it has to be larger in size than ε₂ in both, and no such range is 0.05 eV wide. Within that stretch it comes nearest at 2.18 eV, where ε is −1.2 + 12i along a, 2.2 + 11i along b and −2.6 + 13i along c.", "The remaining notes are on the crystal's structure and ground state.", "Learned potentials relaxed some other structures of this formula and put them higher, and DFT didn't calculate them, so one may still be lower."]}, "run_times": {"this_property": ["r²SCAN single point with independent-particle optics (12 atoms, 224 k-points, 112-point k-mesh for the optics, 204 bands, k·p interpolation between the k-points): 2.5 min on 4 vCPUs (Intel Xeon)."]}}